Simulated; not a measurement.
{"material": "amorphous SiO₂/largely crystalline HfO₂ with an oxide layer of 75% Li and 25% Dy", "family": "dipole layers between amorphous silica and largely crystalline hafnia", "design": {"dopant": "Li", "codopant": "Dy", "share": 25}, "added_cations_1e14_per_cm2": {"Dy": 1.81, "Li": 5.44}, "method": "Learned potentials made this structure. NEP89 quenched the two films, and PET-MAD relaxed them, and then, with every mass set to 25 u, melted the middle of the stack at 5000 K, held it at 3200 K for 4.5 ps, cooled it to 1400 K in 9 ps and then to 100 K, and relaxed it. r²SCAN in our DFT code at 500 eV (PAW, Γ point, dipole correction) then relaxed it for up to 12 steps, towards 0.12 eV/Å. Atoms tagged 0 stayed where the potentials put them, and those tagged 2 moved as one body. The undoped stacks' and crystalline oxides' values were calculated beforehand in our DFT code, with the same PAW files. A threshold shift is the vacuum step of a blank, which is the same stack with a layer of HfO₂, less this stack's. The learned potential is poor for open 4f shells, so it melted Y in place of Dy, and only the DFT relaxation tells the two apart. There Dy is trivalent, with its 4f electrons held in the core, so their levels are left out of the gap.", "check_against_measurements": "This method missed its check: for six elements, differences between mean shifts were 0.32 V off, where 0.25 was allowed and predicting no change gives 0.44. That supports a large change's direction, and not its size. The other quantities are unchecked. Measured with Dy alone, in other stacks: about −0.25 V from a 1 nm cap, of which an unknown share reached the interface (Van Elshocht et al., Journal of Vacuum Science and Technology B 27, 209, 2009). No measured shift was compared for Li.", "limits": "There is no silicon channel, gate metal or fixed charge, and the layer was put at the interface by hand. The potentials have no explicit long-range electrostatics. PET-MAD's energies favour large dipoles more than r²SCAN's do, so it probably exaggerates differences between layers. The slab's free faces can set its gap. The melt's height is fixed by an assumed volume for each oxide, which the added thickness mostly repeats.", "note": "This is one small glass. Its step scatters from glass to glass by 0.6 to 1.2 V, depending on the layer, so only the mean of many is a prediction. A state's shares are as our DFT code divides it among the atoms, and another division would give other shares.", "caution": "Some of these results are doubtful; see the notes after them.", "zero_of_the_shifts": "The blank only adds HfO₂ to HfO₂, which should shift nothing, yet its vacuum step lies 0.26 ± 0.05 V from that of the stack with no layer, for an unknown cause. So the zero of these shifts is unsure by about that much, and those from the blank were mostly more negative than the measured ones.", "threshold_shift_of_all_cells_V": {"mean": -0.707, "standard_error": 0.075, "cells": 128, "mean_from_the_stack_with_no_layer": -0.443}, "r2SCAN": {"vacuum_step_hafnia_less_silica_eV": -1.665, "slab_gap_eV": 3.112, "highest_filled_state_shares": {"O": 0.92, "Si": 0.05, "Hf": 0.0, "Dy": 0.0, "Li": 0.02}, "lowest_empty_state_shares": {"O": 0.39, "Si": 0.0, "Hf": 0.61, "Dy": 0.0, "Li": 0.0}, "threshold_shift_V": 0.076, "largest_force_left_eV_per_angstrom": 0.099, "dopants": {"Dy": {"effective_coordination_number": 6.24, "oxygen_bond_angstrom": 2.31, "share_of_its_oxygens_on_Si": 0.64, "share_of_its_oxygens_on_Hf": 0.55}, "Li": {"effective_coordination_number": 3.2, "oxygen_bond_angstrom": 1.966, "share_of_its_oxygens_on_Si": 0.44, "share_of_its_oxygens_on_Hf": 0.56}}, "Si_O_Si_bridges": 42, "oxygens_on_one_Si": 12, "O_O_bonds": 0}, "structure_from_the_learned_potentials": {"cell_angstrom": [10.5, 10.5, 28.0], "elements": "O Si O O Si O O O O O O O Si Si O O Si Si O O Si O O O O O O Si Si O Si Si O Si Si Si O Si O O O Si Si O O O O O Si Si O O Si Si O O O O O O Si O O O O Si O O O O Si O O O O Hf O O Hf O O O O O O O Hf O O O O O O Hf O O O O Hf O O O Hf Hf O O Hf Hf O O O O O O O O Hf O Hf O Hf Hf O Hf O Hf O Hf O Hf Hf O Hf O O Hf O Hf Hf O O Hf O Hf Dy Li O Li O O O Li Li Li O Dy Li O", "tags": "11101010001001110000010010011111101100010101111100010010000101001011001012222211221111222121212211221211112221111112122212222121211121212221121111111111111111", "positions_angstrom": [[2.396, 6.38, 12.898], [2.31, 7.725, 12.06], [10.042, 2.107, 11.14], [10.174, 3.996, 5.367], [5.918, 1.646, 11.933], [6.128, 1.006, 5.845], [5.689, 1.715, 10.34], [4.032, 7.667, 8.468], [0.287, 7.834, 7.683], [8.171, 8.088, 8.033], [5.12, 0.302, 12.46], [9.475, 1.37, 5.758], [5.433, 10.312, 6.739], [2.161, 4.057, 9.398], [10.017, 8.62, 9.995], [9.311, 10.23, 11.815], [9.619, 8.668, 8.433], [2.504, 10.096, 7.001], [2.319, 4.42, 5.746], [2.261, 8.677, 6.199], [0.765, 8.012, 6.139], [7.037, 6.892, 10.184], [1.303, 0.606, 6.628], [10.314, 9.224, 5.528], [3.536, 9.839, 16.911], [5.412, 8.695, 6.422], [7.575, 3.194, 5.669], [2.553, 9.444, 15.544], [4.945, 9.307, 11.829], [2.764, 4.863, 10.58], [7.018, 7.088, 11.814], [8.757, 1.143, 11.182], [0.324, 4.256, 9.688], [4.936, 7.294, 7.164], [5.571, 3.276, 14.38], [1.202, 1.817, 11.027], [6.409, 2.52, 7.971], [6.594, 1.3, 9.033], [6.242, 6.45, 7.611], [1.991, 2.415, 9.723], [8.523, 5.543, 8.591], [0.148, 9.505, 11.192], [10.264, 0.127, 6.412], [8.046, 1.008, 9.723], [1.866, 2.205, 12.435], [3.729, 8.49, 12.567], [6.077, 6.118, 12.719], [6.371, 8.604, 12.024], [9.132, 2.937, 6.076], [0.816, 5.0, 5.999], [6.099, 10.469, 8.222], [2.362, 7.885, 10.447], [6.217, 2.586, 6.346], [9.75, 4.507, 8.465], [1.171, 9.149, 16.398], [9.269, 3.171, 7.68], [0.504, 5.069, 7.597], [4.152, 6.164, 6.288], [0.719, 6.55, 5.435], [4.48, 9.457, 10.304], [3.755, 4.588, 6.518], [4.613, 4.459, 14.835], [2.544, 9.824, 8.593], [3.454, 4.271, 8.082], [1.208, 0.158, 10.828], [7.463, 6.754, 8.604], [5.194, 2.758, 12.847], [7.565, 1.703, 12.194], [3.888, 0.28, 6.598], [4.923, 3.544, 6.02], [3.328, 8.707, 9.444], [9.679, 10.195, 7.875], [9.033, 4.378, 18.887], [2.57, 2.638, 20.613], [10.344, 2.63, 20.808], [3.974, 7.88, 21.103], [2.602, 0.882, 22.564], [7.854, 0.882, 22.564], [8.52, 2.269, 14.79], [6.269, 7.438, 15.324], [10.338, 6.127, 20.812], [7.848, 4.381, 22.578], [3.188, 4.382, 18.918], [6.436, 4.419, 18.194], [6.037, 9.774, 16.567], [8.439, 7.0, 12.59], [9.221, 4.377, 21.103], [2.598, 4.379, 22.573], [0.163, 0.875, 22.622], [3.747, 7.962, 18.874], [2.561, 6.124, 20.616], [7.129, 3.785, 14.308], [7.811, 6.125, 20.618], [7.557, 6.066, 18.552], [7.82, 2.641, 20.617], [10.344, 9.625, 20.804], [3.594, 2.548, 16.968], [3.923, 6.218, 16.982], [1.311, 2.63, 22.195], [7.85, 7.878, 22.568], [8.518, 2.546, 16.787], [5.409, 7.885, 22.633], [4.939, 7.998, 16.942], [2.406, 2.492, 18.502], [3.433, 8.121, 15.222], [8.655, 6.055, 16.836], [3.974, 4.381, 21.102], [6.562, 2.633, 22.2], [5.09, 9.629, 20.811], [1.158, 0.663, 18.412], [8.995, 1.181, 18.954], [0.838, 5.9, 17.164], [9.046, 7.654, 18.892], [1.178, 7.906, 18.632], [9.187, 7.86, 15.162], [0.159, 7.878, 22.628], [10.059, 0.972, 17.265], [5.414, 0.881, 22.625], [9.226, 7.876, 21.1], [5.407, 4.381, 22.632], [7.672, 9.229, 15.526], [3.98, 0.883, 21.099], [2.598, 7.878, 22.57], [6.558, 6.13, 22.203], [5.095, 2.634, 20.81], [7.534, 2.738, 18.597], [5.087, 6.133, 20.817], [2.317, 9.561, 18.58], [2.568, 9.628, 20.615], [2.528, 6.246, 18.407], [10.13, 7.756, 17.182], [10.268, 1.44, 15.267], [1.31, 9.625, 22.195], [3.654, 0.829, 18.978], [7.82, 9.628, 20.616], [9.982, 4.41, 16.921], [0.156, 4.377, 22.629], [9.231, 0.877, 21.098], [6.56, 9.63, 22.197], [9.552, 4.224, 14.984], [8.985, 9.65, 17.051], [1.306, 6.125, 22.199], [6.404, 7.605, 18.204], [4.892, 1.02, 16.987], [4.342, 6.467, 14.051], [1.216, 1.412, 14.118], [0.673, 2.926, 17.524], [2.202, 4.487, 12.208], [7.885, 0.372, 14.565], [5.659, 1.981, 15.357], [6.191, 1.395, 18.334], [4.568, 4.364, 17.092], [7.702, 9.282, 18.73], [3.367, 1.171, 13.162], [0.853, 8.528, 12.342], [7.922, 5.935, 14.509], [9.822, 7.971, 13.38], [2.543, 0.147, 14.531]]}, "structure_after_r2SCAN": {"cell_angstrom": [10.5, 10.5, 28.0], "elements": "O Si O O Si O O O O O O O Si Si O O Si Si O O Si O O O O O O Si Si O Si Si O Si Si Si O Si O O O Si Si O O O O O Si Si O O Si Si O O O O O O Si O O O O Si O O O O Si O O O O Hf O O Hf O O O O O O O Hf O O O O O O Hf O O O O Hf O O O Hf Hf O O Hf Hf O O O O O O O O Hf O Hf O Hf Hf O Hf O Hf O Hf O Hf Hf O Hf O O Hf O Hf Hf O O Hf O Hf Dy Li O Li O O O Li Li Li O Dy Li O", "tags": "11101010001001110000010010011111101100010101111100010010000101001011001012222211221111222121212211221211112221111112122212222121211121212221121111111111111111", "positions_angstrom": [[2.266, 6.474, 12.864], [2.227, 7.816, 12.026], [9.96, 2.213, 11.11], [10.174, 3.996, 5.367], [5.833, 1.724, 11.89], [6.128, 1.006, 5.845], [5.646, 1.718, 10.299], [4.032, 7.667, 8.468], [0.287, 7.834, 7.683], [8.171, 8.088, 8.033], [5.04, 0.387, 12.446], [9.475, 1.37, 5.758], [5.433, 10.312, 6.739], [2.188, 4.107, 9.367], [9.989, 8.693, 10.004], [9.254, 10.328, 11.829], [9.619, 8.668, 8.433], [2.504, 10.096, 7.001], [2.319, 4.42, 5.746], [2.261, 8.677, 6.199], [0.765, 8.012, 6.139], [6.962, 6.93, 10.15], [1.303, 0.606, 6.628], [10.314, 9.224, 5.528], [3.255, 10.085, 16.76], [5.412, 8.695, 6.422], [7.575, 3.194, 5.669], [2.294, 9.677, 15.391], [4.886, 9.394, 11.803], [2.754, 4.949, 10.539], [6.918, 7.187, 11.757], [8.699, 1.231, 11.184], [0.305, 4.291, 9.699], [4.936, 7.294, 7.164], [5.356, 3.442, 14.243], [1.121, 1.952, 10.964], [6.409, 2.52, 7.971], [6.594, 1.3, 9.033], [6.242, 6.45, 7.611], [1.967, 2.472, 9.66], [8.523, 5.543, 8.591], [0.092, 9.623, 11.177], [10.264, 0.127, 6.412], [8.03, 1.017, 9.726], [1.767, 2.416, 12.357], [3.668, 8.566, 12.525], [5.931, 6.298, 12.697], [6.337, 8.732, 11.97], [9.132, 2.937, 6.076], [0.816, 5.0, 5.999], [6.099, 10.469, 8.222], [2.316, 7.924, 10.421], [6.217, 2.586, 6.346], [9.75, 4.507, 8.465], [0.896, 9.398, 16.221], [9.269, 3.171, 7.68], [0.504, 5.069, 7.597], [4.152, 6.164, 6.288], [0.719, 6.55, 5.435], [4.446, 9.498, 10.277], [3.755, 4.588, 6.518], [4.351, 4.586, 14.688], [2.544, 9.824, 8.593], [3.454, 4.271, 8.082], [1.137, 0.286, 10.814], [7.463, 6.754, 8.604], [5.05, 2.866, 12.714], [7.487, 1.838, 12.158], [3.888, 0.28, 6.598], [4.923, 3.544, 6.02], [3.318, 8.708, 9.43], [9.679, 10.195, 7.875], [8.727, 4.633, 18.727], [2.23, 2.901, 20.435], [10.005, 2.892, 20.63], [3.634, 8.142, 20.925], [2.263, 1.144, 22.386], [7.514, 1.144, 22.386], [8.321, 2.507, 14.596], [6.004, 7.652, 15.229], [9.998, 6.389, 20.634], [7.508, 4.643, 22.401], [2.898, 4.635, 18.734], [6.153, 4.67, 17.967], [5.766, 10.014, 16.43], [8.342, 7.064, 12.508], [8.881, 4.639, 20.926], [2.258, 4.641, 22.396], [-0.176, 1.138, 22.445], [3.445, 8.21, 18.694], [2.222, 6.387, 20.438], [6.892, 3.988, 14.191], [7.472, 6.387, 20.44], [7.259, 6.314, 18.375], [7.481, 2.903, 20.44], [10.005, 9.887, 20.626], [3.283, 2.767, 16.776], [3.653, 6.452, 16.776], [0.972, 2.892, 22.018], [7.511, 8.14, 22.391], [8.254, 2.785, 16.608], [5.07, 8.147, 22.455], [4.661, 8.263, 16.812], [2.115, 2.74, 18.317], [3.156, 8.348, 15.095], [8.387, 6.301, 16.68], [3.634, 4.643, 20.925], [6.223, 2.895, 22.022], [4.751, 9.892, 20.633], [0.856, 0.908, 18.242], [8.688, 1.437, 18.783], [0.568, 6.138, 16.996], [8.743, 7.905, 18.725], [0.886, 8.155, 18.461], [8.93, 8.101, 15.024], [-0.18, 8.14, 22.45], [9.767, 1.224, 17.103], [5.074, 1.143, 22.448], [8.886, 8.138, 20.922], [5.067, 4.643, 22.454], [7.41, 9.458, 15.392], [3.64, 1.145, 20.921], [2.259, 8.14, 22.393], [6.218, 6.392, 22.025], [4.756, 2.896, 20.632], [7.243, 2.99, 18.406], [4.748, 6.395, 20.639], [2.011, 9.81, 18.404], [2.229, 9.891, 20.437], [2.251, 6.487, 18.2], [9.846, 7.995, 17.028], [10.051, 1.685, 15.106], [0.971, 9.888, 22.018], [3.35, 1.082, 18.805], [7.481, 9.89, 20.438], [9.707, 4.657, 16.774], [-0.183, 4.639, 22.452], [8.891, 1.14, 20.92], [6.221, 9.892, 22.02], [9.316, 4.472, 14.841], [8.707, 9.89, 16.913], [0.967, 6.387, 22.022], [6.103, 7.861, 18.09], [4.605, 1.25, 16.843], [4.164, 6.637, 14.042], [1.066, 1.692, 14.027], [0.385, 3.177, 17.376], [2.102, 4.588, 12.147], [7.637, 0.613, 14.484], [5.41, 2.167, 15.236], [5.896, 1.647, 18.191], [4.268, 4.583, 16.857], [7.392, 9.55, 18.557], [3.236, 1.364, 13.047], [0.798, 8.649, 12.319], [7.693, 6.135, 14.411], [9.694, 8.076, 13.301], [2.344, 0.379, 14.379]]}, "notes_on_the_results": {"known_limit": "Where our DFT code holds a lanthanide's 4f shell in the core, it uses pslibrary's PAW files with an added f projector. That projector was set by agreement with VASP, so a repeat in VASP isn't wholly independent. "}, "run_times": ["melt and quench of 2 cells with the learned potential PET-MAD, 64 runs (158 atoms): 2,567 to 4,824 s each on 4 vCPUs (AMD EPYC, Intel Xeon).", "r²SCAN relaxation in our DFT code, 128 runs (158 atoms): 110 to 700 s each on 16 vCPUs (AMD EPYC, Intel Xeon).", "HSE06 single point in our DFT code, 4 runs (158 atoms): 462 to 659 s each on 16 vCPUs (AMD EPYC)."]}